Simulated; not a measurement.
{"formula": "AgMoF6", "space_group": "P-1", "property": "a calculation that gave no result", "of": {"calculation": "magnetocrystalline anisotropy", "settings": {"functional": "r2SCAN", "self-consistent": false}}, "method": {"name": "magnetocrystalline anisotropy, for the crystal as relaxed in r²SCAN+U (U = 2.7 eV on Mo)", "program": "dft"}, "notes": ["The remaining notes are on the crystal's structure and ground state.", "The gap in r²SCAN+U may be too narrow, but a U on Mo or W can also open a gap in a crystal that is really a metal.", "r²SCAN+U can choose the wrong magnetic order, or give one to a crystal that really has none.", "A U can give moments to a compound with one d electron that really has none, as it does the metal SrVO₃, and VO₂, whose ions really pair.", "With a U, an order of the d orbitals can distort a crystal far more than it really does."], "caution": "The crystal's structure or ground state is in some doubt; see the notes after the results.", "structure": {"cell": {"a": 5.11, "b": 5.252, "c": 6.049, "alpha": 64.77, "beta": 65.17, "gamma": 61.33}, "sites": [["Ag", "1a", 0, 0, 0], ["Mo", "1h", 0.5, 0.5, 0.5], ["F", "2i", 0.1225, 0.448, 0.7114], ["F", "2i", 0.287, 0.8678, 0.2821], ["F", "2i", 0.4367, 0.7166, 0.709]], "relaxed_in": "r²SCAN+U (U = 2.7 eV on Mo)", "starting_structure": "a calculated one from the Open Quantum Materials Database"}, "ground_state": {"method": "r²SCAN+U", "program": "dft", "energy_above_hull_meV_per_atom": 0, "magnetic_order": "ferromagnetic", "kind_of_order_is_decided_in_this_method": false}, "notes_on_the_results": {"notes": ["The anisotropy is not settled, since second variation couldn't be solved, and self-consistent runs alone aren't made for an order of so low a symmetry. The finest k-mesh has 150 points, with a smearing of 0.05 eV.", "The remaining notes are on the crystal's structure and ground state.", "The crystal's relaxation began in space group R-3 with 8 atoms in the primitive cell, and didn't keep that symmetry.", "The magnetic order is undecided, since the lowest states are too close to rank with confidence.", "The gap depends on the order: in r²SCAN+U and on the same k-points, another state, with opposed spins and no net moment, has a gap that is 0.25 eV wider."]}, "run_times": {"this_calculation": ["r²SCAN single point with force-theorem magnetic anisotropy, stopped by an error (8 atoms, 100 k-points, spin-polarised): 15 s on 16 vCPUs (AMD EPYC).", "r²SCAN single point, 2 runs (8 atoms, spin-polarised): 31 s (100 k-points) and 37 s (150 k-points) on 4 vCPUs (AMD EPYC).", "pymatgen, Ewald sums of magnetic dipoles: 1 s on 4 vCPUs (AMD EPYC).", "Together these used 8.6 vCPU-minutes."]}}